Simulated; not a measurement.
{"formula": "Sc2Co2Sn2C", "space_group": "C2/m", "property": "electric field gradients and quadrupole couplings", "method": {"name": "r²SCAN", "program": "dft", "known_error": "In our tests on 74 crystals, none a known magnet or with a U, 83 quadrupole couplings lay typically 10% from the measured ones, but small ones can be far off, and in four salts with nearly degenerate d orbitals Fe's Mössbauer splittings were mostly 1.6 to 3 times too large."}, "notes": ["The gradients are for atoms at rest. Vzz is the tensor's principal value of largest size. A coupling is the size of eQVzz/h, for the isotope's tabulated quadrupole moment Q (Stone, IAEA, INDC(NDS)-0833, 2021).", "Spin–orbit coupling is left out, which can move the gradients at and beside Sn. In our tests it moved some heavy elements' by next to nothing, and Bi's in Bi₂Se₃ by over half.", "The gradients are those of the magnetic state, whose order, uneven filling of the orbitals or slight distortion can give a site a gradient or an asymmetry that the structure's symmetry forbids. Where it makes a site's atoms differ, the largest is given. An NQR line leaves out the hyperfine field of that order, which would split it.", "The remaining notes are on the crystal's structure and ground state.", "r²SCAN puts the magnetic metals Cr, Fe and Co too low in energy beside many of their compounds, so one that has been made can seem unstable, most of all where that element is among its competing phases. r²SCAN puts grey tin, the reference for Sn, about 0.1 eV per atom too far below white tin, the metal (against the real difference in Mehl et al., arXiv:2010.07168). So a metal's formation energy can be about 0.1 eV too high for each Sn atom, as our fit to measured intermetallics also finds, with a wide scatter. That changes its energy above the hull only where elemental Sn is a competing phase.", "r²SCAN can give a metal moments that are too large, or that the real one lacks, and can choose the wrong order."], "caution": "Some of these results are doubtful; see the notes after them.", "structure": {"cell": {"a": 10.921, "b": 3.561, "c": 7.174, "beta": 123.3}, "sites": [["Sc", "4i", 0.4588, 0, 0.7553], ["Co", "4i", 0.1773, 0, 0.0448], ["Sn", "4i", 0.1609, 0, 0.6696], ["C", "2a", 0, 0, 0]], "relaxed_in": "r²SCAN", "starting_structure": "a calculated one from the Alexandria database"}, "values": {"sites": {"Sc": {"Vzz_1e21_V_per_m2": -1.65, "asymmetry": 0.28, "Vzz_axis": "along b", "isotope": "45Sc", "quadrupole_coupling_size_MHz": 8.8, "highest_NQR_line_MHz": 1.87}, "Co": {"Vzz_1e21_V_per_m2": 1.87, "asymmetry": 1.0, "isotope": "59Co", "quadrupole_coupling_size_MHz": 18.9, "highest_NQR_line_MHz": 3.62}, "Sn": {"Vzz_1e21_V_per_m2": -14.2, "asymmetry": 0.12}, "C": {"Vzz_1e21_V_per_m2": -2.13, "asymmetry": 0.74}}}, "ground_state": {"method": "r²SCAN", "program": "dft", "energy_above_hull_meV_per_atom": 105, "magnetic_order": "antiferromagnetic"}, "notes_on_the_results": {"notes": ["At Co, Sn and C, a coarser mesh of k-points may change the gradient by up to a quarter, or by 0.04 × 10²¹ V/m² where it is small.", "Where the asymmetry is near 1, Vzz's sign and axis say little."]}, "run_times": {"this_property": ["r²SCAN single point with electric field gradients, 2 runs (14 atoms, spin-polarised): 2.2 min (432 k-points) and 5.0 min (900 k-points) on 16 vCPUs (Intel Xeon)."]}}